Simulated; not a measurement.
{"formula": "K3(SeO4)F", "space_group": "I4/mcm", "property": "large polarons", "method": {"name": "r²SCAN, by Fröhlich's model and Feynman's solution of it, from the band masses, the Born charges and the vibrations at Γ", "program": "dft", "known_error": "In our tests on six simple semiconductors and halides, the electrons' coupling lay within 20% of the value that follows from measurements in five (listed by Devreese, arXiv:cond-mat/0004497) and was half of it in CuCl (whose measured phonon we took from memory), and holes, edges of d or f bands and compounds of Pb, Bi or Po weren't tested."}, "notes": ["Spin–orbit coupling is left out. Where an edge is made of the levels of Se, other than s levels, it can change that carrier's mass severalfold, and the other values change with the mass.", "Masses are in electron masses, at the polar phonons' energy from each band edge, and α is the Fröhlich coupling. The model leaves out short-range forces, which can trap a carrier whatever its α.", "Here k is in the reciprocal vectors of the cell that is given.", "The remaining notes are on the crystal's structure and ground state.", "The gap in r²SCAN is typically 20 to 30% too narrow, by our tests."], "caution": "Some of these results are doubtful; see the notes after them.", "values": {"electron_frohlich_coupling": 4.85, "electron_polaron_binding_meV": 180, "electron_polaron_mass_m_e": 2.4, "hole_frohlich_coupling": 12.3, "hole_polaron_binding_meV": null, "hole_polaron_mass_m_e": null, "mean_longitudinal_polar_phonon_meV": 34}, "structure": {"cell": {"a": 7.282, "c": 11.429}, "sites": [["K", "4a", 0, 0, 0.25], ["K", "8h", 0.1875, 0.6875, 0], ["Se", "4b", 0, 0.5, 0.25], ["O", "16l", 0.1286, 0.6286, 0.3356], ["F", "4c", 0, 0, 0]], "relaxed_in": "r²SCAN", "starting_structure": "a calculated one from the Materials Project"}, "ground_state": {"method": "r²SCAN", "program": "dft", "energy_above_hull_meV_per_atom": 0, "magnetic_order": "none"}, "notes_on_the_results": {"notes": ["ε∞ is 2.33 and ε₀ is 7.26, and 1/ε∞ − 1/ε₀, as a mean over directions, is 0.290. The longitudinal polar modes that screen most lie between 15 and 112 meV. One mean stands for them only roughly.", "Electrons, at Γ: the conductivity mass is 0.65, and α uses ⟨√m⟩² = 0.65. Summed over the polar modes, α is 4.85, and with a mean phonon of 34 meV the length √(ħ/2mω) is 13.0 Å. The polaron is bound by 180 meV, and its mass is 2.4.", "Holes, at the zone-boundary point k = (0.5, 0.5, 0): the conductivity mass is 3.1, and α uses ⟨√m⟩² = 4.2. Summed over the polar modes, α is 12.27, and with a mean phonon of 34 meV the length √(ħ/2mω) is 5.2 Å. The polaron is bound by 649 meV, and its mass is 3300. With the band's anisotropy, the coupling is taken to add to the polaron's mass as α = 16.02 would in a round band. By direction and band, the masses run from about 1.5 to 18 or more, so one mass stands for them only roughly. The polaron's binding and mass count as no value, since so strongly coupled a carrier may well trap itself and hop, which a large polaron's model doesn't describe."]}, "run_times": {"this_property": ["r²SCAN DFPT Γ-point phonons, permittivity and Born charges with their ground state (18 atoms, 32 k-points, further k-points of its own for the field's response): 17 s on 16 vCPUs (AMD EPYC).", "r²SCAN single point with band energies, 2 runs (18 atoms, 32 k-points): 7 s (bands at 42 k-points) and 9 s (bands at 49 k-points) on 16 vCPUs (Intel Xeon).", "Together these used 8.8 vCPU-minutes."]}}